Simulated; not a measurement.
{"formula": "Rb3AgMo2O8", "space_group": "P-3m1", "property": "band gap", "method": {"name": "HSE06, without phonons or spin–orbit coupling, but for the values that name the coupling", "program": "dft"}, "structure": {"cell": {"a": 6.124, "c": 7.934}, "sites": [["Rb", "1a", 0, 0, 0], ["Rb", "2d", "1/3", "2/3", 0.3469], ["Ag", "1b", 0, 0, 0.5], ["Mo", "2d", "1/3", "2/3", 0.7836], ["O", "2d", "1/3", "2/3", 0.0046], ["O", "6i", 0.1772, 0.8228, 0.7023]], "relaxed_in": "r²SCAN", "starting_structure": "a calculated one from the Alexandria database"}, "values": {"band_gap_eV": 5.01, "gap_type": "indirect", "valence_top_at": "A", "conduction_bottom_at": "M", "least_direct_gap_eV": 5.06, "least_direct_gap_at": "M", "band_gap_with_spin_orbit_eV": 4.93}, "ground_state": {"method": "r²SCAN", "program": "dft", "energy_above_hull_meV_per_atom": 2, "band_gap_eV": 3.74, "magnetic_order": "none"}, "notes_on_the_results": {"notes": ["The gap with spin–orbit coupling is HSE06's, less the 0.08 eV that the coupling takes from the gap in r²SCAN on this structure."], "on_the_method": {"known_error": "In our tests on 35 oxides of early transition metals to which it gave over 4 eV, HSE06's gap was always wider than the measured one, mostly an edge of absorption, by 1.0 eV on average."}}, "run_times": {"this_property": ["HSE06 single point with band energies (14 atoms, 18 k-points, bands at 2 k-points): 13 s on 16 vCPUs (AMD EPYC).", "r²SCAN+SOC single point with band energies (14 atoms, 36 k-points, with a search for the band edges over many further k-points): 9 s on 16 vCPUs (Intel Xeon).", "Together these used 5.9 vCPU-minutes.", "Of these, the runs added for a study of the band edges with spin–orbit coupling (methods run: r²SCAN+SOC) used 2.4 vCPU-minutes.", "A calculation may also rest on runs that weren't added for it."]}}